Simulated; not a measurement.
{"formula": "TlCu2SnF8", "space_group": "P-1", "property": "relaxed structure and formation energy", "method": {"name": "r²SCAN+U (U = 3 eV on Cu)", "program": "our DFT code", "known_error": "On oxides, oxysalts and halides of mono- and divalent Cu in our tests, each left out of the fit of its elements' energies, it missed measured formation enthalpies by 0.02 eV per atom on average. Its competing phases and elements may have used any of our builds. Put on one zero, their energies agreed within 0.13 meV per atom in nine of ten, but about one magnetic run in fifty ended in another state."}, "notes": ["The values with spin–orbit coupling rest on a further run, with no atom moved and the spins started along c. All the others leave it out. In our tests on six compounds, our DFT code and VASP differed by 0.01 eV per atom on average in the coupling's effect on the formation energy.", "The hull is built from a list of measured and predicted phases of these elements, in the same method. Most of those were relaxed by a learned potential and then loosely by DFT, which in a few left the potential's cell as it was.", "The energies of the metals with a U, and of O₂, F₂ and Cl₂, each have a shift that is fitted to measured formation enthalpies.", "The states at the Fermi level are averaged over about 0.1 eV.", "A label such as Cu1 counts that element's sites, in the structure's order.", "The formation energy is relative to hcp Tl, Cu's fitted energy, grey Sn and F₂'s fitted energy.", "Our list of phases has no other structure of this formula, so none was compared.", "r²SCAN+U can choose the wrong magnetic order, or give one to a crystal that really has none.", "With a U, an order of the d orbitals can distort a crystal far more than it really does."], "caution": "Some of these results are doubtful; see the notes after them.", "values": {"formation_energy_eV_per_atom": -2.124, "energy_above_hull_meV_per_atom": 79, "band_gap_eV": 0.0, "states_at_fermi_level_per_eV_per_atom": 0.37, "unenhanced_sommerfeld_coefficient_mJ_per_K2_per_mol_of_atoms": 0.87, "density_g_per_cm3": 5.22, "volume_Å3_per_atom": 15.96, "magnetic_order": "ferromagnetic", "kind_of_order_is_decided_in_this_method": false, "net_moment_μB_per_formula_unit": 1.0, "formation_energy_with_spin_orbit_eV_per_atom": -2.107, "band_gap_with_spin_orbit_eV": 0.0, "states_at_fermi_level_with_spin_orbit_per_eV_per_atom": 0.37, "dimensions_of_bonding": 3, "is_polar": false, "nearest_neighbours_Å": {"Cu–F": 1.96, "Sn–F": 1.96, "Tl–F": 2.5}, "neighbours": {"Tl": "4 F (2 at 2.50 to 2.52 and 2 at 2.85 to 2.87 Å, the nearest two 82° apart) and 1 Cu at 2.95 Å [TlF₄, all to one side, with angles of 64 to 133°; 1 more F at 3.05 Å]", "Cu1": "5 F (4 at 1.96 to 1.99 and 1 at 2.24 Å) [CuF₅ square pyramid]", "Cu2": "5 F at 1.98 to 2.24 Å and 1 Tl at 2.95 Å [distorted CuF₅ square pyramid]", "Sn": "6 F at 1.96 to 2.00 Å [SnF₆ octahedron]", "F1 and F4": "1 Sn at 1.98 to 1.99 Å, 1 Cu at 2.16 to 2.24 Å (Sn–F–Cu 135 to 140°) and 1 Tl at 2.85 to 2.87 Å", "F2, F5 and F7": "1 Sn at 1.99 to 2.00 Å and 1 Cu at 1.98 to 1.99 Å (Sn–F–Cu 138 to 146°)", "F3 and F6": "2 Cu at 1.96 to 2.06 Å (101° apart) and 1 Tl at 2.50 to 2.52 Å", "F8": "1 Sn at 1.96 Å and 1 Cu at 2.24 Å (Sn–F–Cu 139°)"}, "shortest_distances_of_other_pairs_Å": {"Cu–Cu": 3.04, "Cu–Sn": 3.72, "Tl–Sn": 3.99}, "lowest_mixture_of_other_formulas": [{"formula": "Tl2SnF6", "space_group": "P-3m1", "share_of_atoms": 0.375, "formation_energy_eV_per_atom": -2.479, "structure_is_from": "the Materials Project"}, {"formula": "CuSnF6", "space_group": "P-1", "share_of_atoms": 0.333, "formation_energy_eV_per_atom": -2.41, "structure_is_from": "the Materials Project"}, {"formula": "CuF2", "space_group": "P2_1/c", "share_of_atoms": 0.25, "formation_energy_eV_per_atom": -1.878, "structure_is_from": "the Materials Project"}, {"formula": "Cu", "share_of_atoms": 0.042}], "energy_above_that_mixture_meV_per_atom": 79}, "structure": {"cell": {"a": 5.293, "b": 7.699, "c": 10.27, "alpha": 74.65, "beta": 87.09, "gamma": 71.77}, "sites": [["Tl", "2i", 0.1363, 0.39, 0.8417], ["Cu", "2i", 0.1235, 0.2904, 0.509], ["Cu", "2i", 0.3897, 0.7192, 0.9797], ["Sn", "2i", 0.2389, 0.9976, 0.2554], ["F", "2i", 0.0219, 0.7736, 0.8573], ["F", "2i", 0.051, 0.0624, 0.6292], ["F", "2i", 0.0888, 0.5398, 0.3846], ["F", "2i", 0.1826, 0.8537, 0.1309], ["F", "2i", 0.2857, 0.1551, 0.3717], ["F", "2i", 0.3333, 0.4833, 0.0938], ["F", "2i", 0.4709, 0.9464, 0.8636], ["F", "2i", 0.4933, 0.2242, 0.6333]], "relaxed_in": "r²SCAN+U (U = 3 eV on Cu)", "before_relaxation": {"source": "a calculated one from the Alexandria database", "space_group": "P-1", "cell": {"a": 5.027, "b": 5.358, "c": 7.815, "alpha": 74.33, "beta": 77.87, "gamma": 78.26}, "sites": [["Tl", "1a", 0, 0, 0], ["Cu", "2i", 0.4191, 0.4821, 0.2073], ["Sn", "1b", 0, 0, 0.5], ["F", "2i", 0.1743, 0.7667, 0.7076], ["F", "2i", 0.2464, 0.7967, 0.3268], ["F", "2i", 0.2717, 0.2526, 0.4425], ["F", "2i", 0.4113, 0.2903, 0.0149]]}}, "notes_on_the_results": {"notes": ["DFT reaches this structure both by itself and after a learned potential has taken the relaxation's first steps. No distortion of lower symmetry was looked for, except any that an order of spins or orbitals brings, so the crystal may be unstable against one.", "The crystal's relaxation began in space group P-1 with 12 atoms in the primitive cell, and didn't keep that symmetry.", "Through its 4 F, Tl shares an edge with 1 Cu, and corners with 4 Cu and 2 Sn. Through its 5 F, Cu1 shares an edge with 1 Cu, and corners with 2 Tl and 3 Sn. Through its 5 F, Cu2 shares edges with 1 Tl and 1 Cu, and corners with 2 Tl and 3 Sn. Through its 6 F, Sn shares corners with 2 Tl and 6 Cu.", "The lowest calculated mixture of competing phases rests on the fitted energy of Cu, with which that metal's compounds are usually off by 0.1 eV for each of its atoms, and seldom by over 0.3. Alloys and other metal-rich compounds of Cu are left out in r²SCAN+U, and one of them might lower the mixture.", "The magnetic order is undecided, since an order that lay near or below parallel spins in rougher runs has no final run on this structure.", "Occupations of the d shells' natural orbitals, out of 1 for each spin, with U = 3 eV on Cu: Cu2, majority 1.00 × 3, 0.99, 0.98 and minority 1.00 × 3, 0.98, 0.69; Cu1, majority 1.00 × 3, 0.99 × 2 and minority 1.00 × 3, 0.98, 0.48.", "The electrons with a U may settle in several states, and this is the lowest that a search found in this cell. The orbitals with a U have less symmetry than the starting structure, and the atoms were free to follow.", "Its Fermi level lies about 0.3 eV above a gap of about 1.3 eV, with 2 electrons between them for every 24 atoms, and about 0.3 eV below a gap of about 1.2 eV, with 2 holes between them for every 24 atoms.", "The crystal comes out as a metal with its U, which suits insulators: a U favours moments, and an order of charges or orbitals that would open a gap can be missed."]}, "run_times": {"relaxation_and_ground_state": ["The learned potential PET-MAD, first guess at the structure, which DFT may not use (12 atoms): 12 s on 4 vCPUs (AMD EPYC).", "Our DFT code, r²SCAN+U single point, 5 runs (12 atoms): from 14 s (120 k-points, light settings) to 25 s (60 k-points, spin-polarised) on 4 vCPUs (Intel Xeon), summing to 1.7 min.", "Our DFT code, r²SCAN+U single point, 50 runs (spin-polarised): from 9 s (12 atoms, 120 k-points, light settings) to 9.9 min (48 atoms, 144 k-points) on 16 vCPUs (Intel Xeon), summing to 36 min.", "Our DFT code, r²SCAN+U search for the lowest filling of the orbitals, 2 runs (12 atoms, 18 k-points, spin-polarised, light settings): 89 s to 2.2 min each on 4 vCPUs (Intel Xeon).", "Our DFT code, r²SCAN+U search for the lowest filling of the orbitals (48 atoms, 4 k-points, spin-polarised, light settings): 48 s on 16 vCPUs (Intel Xeon).", "Our DFT code, r²SCAN+U relaxation, 18 runs (spin-polarised): from 25 s (12 atoms, 84 k-points, 6 steps) to 8.3 min (48 atoms, 60 k-points, 17 steps) on 16 vCPUs, summing to 38 min.", "Our DFT code, r²SCAN+U single point with band energies, 2 runs (24 atoms, 288 k-points, spin-polarised): 2.5 min (bands at 29 k-points) and 5.8 min (bands at 361 k-points) on 16 vCPUs (Intel Xeon).", "Our DFT code, r²SCAN+U single point with density of states (24 atoms, 64 k-points, 512-point k-mesh for the density of states, spin-polarised): 59 s on 16 vCPUs (Intel Xeon).", "Our DFT code, r²SCAN+U+SOC single point with density of states (24 atoms, 64 k-points, 512-point k-mesh for the density of states): 5.0 min on 16 vCPUs (Intel Xeon).", "Together these used 24 vCPU-hours."]}}